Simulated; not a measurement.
{"formula": "Ga2O3", "space_group": "P6_3/mmc", "property": "band gap under pressure", "method": {"name": "r²SCAN, from cells of slightly less and more volume with the shape and atoms relaxed, at 0 K", "program": "dft", "known_error": "In our tests of r²SCAN on nine mostly stiff crystals without moments, the gap's dE/d ln V was on average 1.0 eV from the measured one and its dE/dP 7 meV per GPa, though a soft crystal's error per GPa can be many times that."}, "notes": ["The remaining notes are on the crystal's structure and ground state.", "The gap in r²SCAN is typically 20 to 30% too narrow, by our tests."], "caution": "The crystal's structure or ground state is in some doubt; see the notes after the results.", "values": {"gap_slope_with_pressure_meV_per_GPa": 43.3, "gap_slope_with_log_volume_eV": -9.28, "least_direct_gap_slope_with_log_volume_eV": -9.28, "hydrostatic_bulk_modulus_GPa": 214}, "measured": ["Measured on Ga2O3 (β, C2/m): bulk modulus 185 GPa (single crystal).", "Measured on Ga2O3 (β, C2/m): bulk modulus 202 GPa.", "Measured on Ga2O3 (C2/m): bulk modulus 182.6 GPa (single crystal, resonant ultrasound spectroscopy)."], "structure": {"cell": {"a": 3.144, "c": 11.899}, "sites": [["Ga", "2a", 0, 0, 0], ["Ga", "2c", "1/3", "2/3", 0.25], ["O", "2b", 0, 0, 0.25], ["O", "4f", "1/3", "2/3", 0.0808]], "relaxed_in": "r²SCAN", "starting_structure": "a calculated one from the Alexandria database"}, "ground_state": {"method": "r²SCAN", "program": "dft", "energy_above_hull_meV_per_atom": 82, "band_gap_eV": 2.85, "magnetic_order": "none"}, "notes_on_the_results": {"notes": ["With 2% less and more volume (steps of 0.02 in ln V), and the shape and atoms relaxed, the pressure changes by +4.48 and −4.10 GPa, which is a bulk modulus of 214 GPa. Each 1% of volume changes a by 0.29% and c by 0.41%.", "The r²SCAN gap changes by +187 meV when squeezed and by −184 meV when stretched, so dE/d ln V is −9.28 eV and dE/dP is 43.3 meV per GPa.", "The gap stays direct, so the least direct gap has nearly the same slope.", "The remaining notes are on the crystal's structure and ground state.", "The crystal lies 82 meV per atom above another structure of this formula, a measured one (COD 2004987) in space group C2/m."]}, "run_times": {"this_property": ["r²SCAN relaxation in a fixed cell, 5 runs (10 atoms, 576 k-points): from 5 s (1 step) to 8 s (3 steps) on 16 vCPUs (AMD EPYC), summing to 33 s.", "r²SCAN single point with band energies, 3 runs (10 atoms, bands at 44 k-points): from 6 s to 7 s (both of those: 98 k-points) on 4 vCPUs (AMD EPYC), summing to 20 s.", "Together these used 10 vCPU-minutes."]}}